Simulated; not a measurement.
{"formula": "MnAuZn3", "space_group": "Cmcm", "property": "orbital make-up of the electronic states", "method": {"name": "r²SCAN, with Löwdin's projections of the states", "program": "our DFT code", "known_error": "In our tests on 61 crystals, our DFT code and VASP agreed within 0.05 eV on a centre and 1 point on a share nine times in ten, but another choice of orbitals often changes a share by 10 to 60% of itself, and typically moves a centre by 0.1 eV, or by 0.3 for an early metal's d and 0.7 for a metal's p."}, "notes": ["Our DFT code projects the states on free atoms' orbitals, made orthogonal by Löwdin's method, and our own script averages over energy, so counts and shares are approximate.", "A shell's centre is the mean energy of the middle 80% of its filled states, over all its element's atoms, and its marks are the means around their 10% and 90% points. Its count includes its share of the bonds, so a formally empty shell has one too.", "In our tests against measurement (in arXiv:1505.05245 and arXiv:2007.11150), r²SCAN put the d states of Zn and Cd 1.6 to 3.2 eV too high.", "Energies are from the Fermi level, and states are counted down to −12 eV, or −17 for Zn 3d. A shell may have gaps between its marks, so its centre is a mean and needn't be a level. Weight in a distant band can pull a mark far out, and the centre too.", "Densities of states are of both spins, and are converged to about 5%, except beside narrow peaks and in dips. Those at the Fermi level are averaged over about 0.1 eV, so beside a steep edge they take in its tail.", "These states are calculated without spin–orbit coupling, which would split Au 5d.", "The remaining notes are on the crystal's structure and ground state.", "r²SCAN can give a metal moments that are too large, or that the real one lacks, and can choose the wrong order."], "caution": "Some of these results are doubtful; see the notes after them.", "values": {"filled_shells": {"Mn 3d": {"electrons_per_atom": 5.7, "centre_eV": -3.43, "lower_mark_eV": -5.5, "upper_mark_eV": -1.6}, "Au 5d": {"electrons_per_atom": 9.7, "centre_eV": -5.57, "lower_mark_eV": -7.2, "upper_mark_eV": -4.0}, "Zn 3d": {"electrons_per_atom": 10.0, "centre_eV": -7.93, "lower_mark_eV": -8.5, "upper_mark_eV": -7.2}}, "states_at_the_fermi_level_per_eV_per_atom": 0.34, "mean_states_per_eV_per_atom_in_ranges_from_the_fermi_level": {"−1.5 to 0 eV": 0.3, "−0.3 to 0 eV": 0.33, "0 to 0.3 eV": 0.38, "0 to 1.5 eV": 0.47}, "shares_at_the_fermi_level_percent": {"Mn 3d": 33, "Au 5d": 5, "Zn 3d": 1, "the rest": 61}, "states_at_the_fermi_level_per_eV_per_atom_of_its_element": {"Mn 3d": 0.56, "Au 5d": 0.085, "Zn 3d": 0.008}}, "structure": {"cell": {"a": 3.922, "b": 19.417, "c": 3.903}, "sites": [["Mn", "4c", 0, 0.1466, 0.25], ["Au", "4c", 0, 0.3479, 0.25], ["Zn", "4c", 0, 0.5495, 0.25], ["Zn", "4c", 0, 0.7498, 0.25], ["Zn", "4c", 0, 0.9544, 0.25]], "relaxed_in": "r²SCAN", "starting_structure": "a calculated one from the Alexandria database"}, "ground_state": {"method": "r²SCAN", "program": "our DFT code", "energy_above_hull_meV_per_atom": 40, "magnetic_order": "antiferromagnetic"}, "notes_on_the_results": {"notes": ["Within 1.5 eV of the Fermi level the density of states, per eV and atom and averaged over about 0.1 eV, is highest (0.56) at +0.90 eV. Within 1.5 eV of the Fermi level it is lowest (0.27) at −1.05 eV.", "The rest of the states lies in shells that aren't named, such as most elements' outer s, or in no orbital, as between the atoms. At the Fermi level it is so large that the named shells are a poor description. Most metals' empty p shells aren't projected on, so their neighbours' counts and shares take in part of that weight.", "The remaining notes are on the crystal's structure and ground state.", "In its magnetic order, a distortion strains the crystal by up to 0.5%, which is averaged out in the structure that is given."]}, "run_times": {"this_property": ["Our DFT code, r²SCAN single point with density of states (20 atoms, 180 k-points, 1,071-point k-mesh for the density of states, spin-polarised): 93 s on 16 vCPUs (AMD EPYC)."]}}